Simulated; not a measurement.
{"formula": "Cs2MnSnTe4", "space_group": "Fddd", "property": "lattice thermal conductivity", "of": {"temperature_K": 300}, "method": {"name": "the phonons' Boltzmann equation with three-phonon, four-phonon and isotope scattering but none by spins, and wave-like tunnelling between branches, on forces from r²SCAN+rVV10", "program": "The DFT code, phono3py 4.13 and FourPhonon 1.3, with our own scripts for the force constants", "known_error": "In our test of r²SCAN near 300 K on 44 crystals that are bonded in three dimensions, it lay typically 13% above single crystals' measured values and 50% above polycrystals', and one in ten was off by a factor of 2. None of those was a metal or a magnet, or held hydrogen."}, "notes": ["The conductivity is a mean over directions, for the perfect lattice as it is at 0 K, whether or not that survives to this temperature.", "The force constants were fitted to the forces in 46 randomly displaced supercells, with Born charges found by perturbation theory with PBEsol+U, on the crystal as relaxed in that, with a U of 3.9 eV on Mn.", "The strongest bonds set the cubic forces' share, which says little of a loosely held atom.", "The carriers' medians are weighted by the heat that each mode carries, and that of the free path needn't be the product of the other two. These medians follow whichever modes still carry the heat, so more scattering can raise them.", "The carriers' speed along a direction is only its part that way, and the figures that name no direction are of the mean.", "Branches are counted from the lowest at each wavevector.", "The phonons' mesh has 540 wavevectors, and a listed mode's share of the heat is that of all its equivalent wavevectors together. The modes nearest Γ also stand for the longer waves that the mesh misses, so their shares, and those of the lowest frequencies, depend on the mesh. The four-phonon rates are sampled at random, so the lifetime and share of a mode that is scattered mostly that way can be far off.", "Tunnelling between branches is in the conductivity, and is left out of the shares of the heat and of the medians.", "The heat capacity and the diffusivity too are the vibrations' alone.", "Wavevectors q are in the reciprocal axes of the conventional cell.", "The values leave out spin–orbit coupling.", "The remaining notes are on the crystal's structure and ground state.", "Without a U, the gap in r²SCAN+rVV10 of a compound with moments on an open d shell can be several times too narrow.", "r²SCAN+rVV10 can choose the wrong magnetic order, or give one to a crystal that really has none."], "structure": {"origin_choice": 2, "cell": {"a": 6.768, "b": 14.936, "c": 25.973}, "sites": [["Cs", "16g", 0.125, 0.125, 0.4403], ["Mn", "8a", 0.125, 0.125, 0.125], ["Sn", "8b", 0.125, 0.125, 0.625], ["Te", "32h", 0.1241, 0.2751, 0.9363]], "relaxed_in": "r²SCAN+rVV10", "starting_structure": "a measured one from the Crystallography Open Database"}, "values": {"conductivity_W_per_m_K": 0.46, "conductivity_by_axis_W_per_m_K": {"a": 0.78, "b": 0.34, "c": 0.27}, "isotopically_pure_conductivity_W_per_m_K": 0.47, "conductivity_in_100_nm_grains_W_per_m_K": 0.4, "conductivity_by_axis_within_one_100_nm_grain_W_per_m_K": {"a": 0.72, "b": 0.28, "c": 0.22}, "frequency_below_which_heat_is_carried_in_100_nm_grains_cm-1": {"50%": 30, "90%": 180}, "percent_of_heat_by_the_lowest_three_branches_in_100_nm_grains": 45, "lattice_thermal_diffusivity_mm2_per_s": 0.47, "isochoric_heat_capacity_MJ_per_m3_K": 0.99, "heat_carriers": {"median_free_path_nm": 5.9, "median_speed_km_per_s": 1.0, "median_lifetime_ps": 5.8, "percent_of_heat_capacity_that_carries_half_the_heat": 2.5}, "heat_carriers_along_the_best_direction": {"median_speed_km_per_s": 1.0, "median_lifetime_ps": 4.4, "percent_of_heat_capacity_that_carries_half_the_heat": 3.1}, "heat_carriers_along_the_worst_direction": {"median_speed_km_per_s": 0.75, "median_lifetime_ps": 13, "percent_of_heat_capacity_that_carries_half_the_heat": 0.2}, "frequency_below_which_heat_is_carried_cm-1": {"50%": 25, "90%": 177}, "percent_of_heat_by_frequency_cm-1": {"0 to 20": 41, "20 to 40": 26, "40 to 60": 11, "60 to 80": 4, "80 to 100": 1, "100 to 120": 0, "120 to 140": 0, "140 to 160": 0, "160 to 180": 8, "180 to 200": 6, "over 200": 2}, "percent_of_heat_by_branch": {"1": 20, "2": 15, "3": 17, "4": 3, "5": 3, "6": 3, "7 to 48": 39}, "modes_that_carry_the_most_heat": [{"branch": 3, "at": "q = (0, 1/5, 0)", "equivalent_wavevectors": 2, "frequency_cm-1": 8, "speed_km_per_s": 1.8, "lifetime_ps": 75, "percent_of_heat": 2.5}, {"branch": 2, "at": "q = (0, 0, 1/3)", "equivalent_wavevectors": 2, "frequency_cm-1": 5, "speed_km_per_s": 0.99, "lifetime_ps": 180, "percent_of_heat": 1.7}, {"branch": 3, "at": "q = (1/9, 0, 0)", "equivalent_wavevectors": 2, "frequency_cm-1": 14, "speed_km_per_s": 2.5, "lifetime_ps": 20, "percent_of_heat": 1.6}, {"branch": 3, "at": "q = (0, 1/5, 1/3)", "equivalent_wavevectors": 4, "frequency_cm-1": 12, "speed_km_per_s": 1.8, "lifetime_ps": 26, "percent_of_heat": 1.6}, {"branch": 3, "at": "q = (1/9, 0, 1/3)", "equivalent_wavevectors": 4, "frequency_cm-1": 15, "speed_km_per_s": 1.9, "lifetime_ps": 18, "percent_of_heat": 1.4}, {"branch": 1, "at": "q = (0, 1/5, 1/3)", "equivalent_wavevectors": 4, "frequency_cm-1": 7, "speed_km_per_s": 1.1, "lifetime_ps": 68, "percent_of_heat": 1.4}, {"branch": 3, "at": "q = (0, 0, 1/3)", "equivalent_wavevectors": 2, "frequency_cm-1": 10, "speed_km_per_s": 2.2, "lifetime_ps": 27, "percent_of_heat": 1.3}, {"branch": 1, "at": "q = (0, 0, 1/3)", "equivalent_wavevectors": 2, "frequency_cm-1": 3, "speed_km_per_s": 0.75, "lifetime_ps": 240, "percent_of_heat": 1.3}], "heat_capacity_weighted_anharmonic_linewidth_percent_of_frequency": 3.4, "cubic_forces_at_classical_thermal_displacements_percent_of_harmonic": 24, "four_phonon_percent_of_heat_carrying_phonons_scattering": 19, "tunnelling_percent_of_conductivity": 19}, "ground_state": {"method": "r²SCAN+rVV10", "program": "dft", "energy_above_hull_meV_per_atom": 4, "magnetic_order": "antiferromagnetic"}, "notes_on_the_results": {"notes": ["The forces are those of the antiferromagnetic state that was calculated, at 0 K. Its spins then have less symmetry than the crystal, so the fit averages the force constants over their domains, and misses the harmonic forces by 1.0%. Heat that the spins carry is left out, and so is their scattering of phonons. That scattering would lower the lattice's part, above all where the spins are disordered. In our test at 300 K, MnF₂, MnO and MnTe, and NiO and Fe₂O₃ with a U, came out at 0.7 to 1.4 times their measured conductivities, but Cr₂O₃ at 3.4 times.", "The conductivity would be 23% higher without four-phonon scattering, and 2% higher in the relaxation-time approximation.", "Our own correction for the longest sound waves, which phono3py's mesh samples poorly, gives 7% of the conductivity.", "The grains' walls are taken to scatter every phonon. The conductivity in grains includes 0.09 W/(m K) of tunnelling, which was calculated again with the walls' scattering added to the modes' widths. The values by axis within one grain include tunnelling.", "Tunnelling isn't calculated again for the mean values without four-phonon scattering and with one isotope of each element, but is held at 0.09 W/(m K).", "By the fitted force constants, the lowest optical mode at Γ is 21 cm⁻¹, moving the atoms mostly along b, with 57% of its kinetic energy on Te, 20% on Cs and 15% on Sn; and the lowest mode of the waves that double the cell, at the zone-boundary point q = (0, 0, 1), is 8 cm⁻¹, with 55% of its kinetic energy on Te, 26% on Cs and 14% on Sn. Under 40 cm⁻¹ the fit can be off by tens of cm⁻¹, and can hide a weak instability. A mode can be low because its atoms are heavy, so these shares needn't show which atom is held most loosely.", "A separate calculation of its harmonic spectrum, by frozen waves, found no imaginary mode at its own wavevectors."]}, "run_times": {"this_property": ["Drawing of randomly displaced supercells: 2 s on 4 vCPUs (Intel Xeon).", "r²SCAN+rVV10 single point, 48 runs (spin-polarised): from 35 s (96 atoms, 2 k-points) to 3.8 min (160 atoms, 4 k-points) on 16 vCPUs, summing to 75 min.", "r²SCAN+rVV10 single point, 2 runs (160 atoms, 2×2×2 k-mesh, spin-polarised): 3.4 to 5.1 min each on 32 vCPUs (Intel Xeon).", "PBEsol+U single point, 2 runs (32 atoms, spin-polarised): 14 s (12 k-points) and 50 s (48 k-points) on 16 vCPUs (AMD EPYC).", "PBEsol+U relaxation, 2 runs (32 atoms, spin-polarised): 51 s (45 k-points, 2 steps) and 54 s (16 k-points, 7 steps) on 16 vCPUs (AMD EPYC).", "PBEsol+U single point with band energies, 2 runs (32 atoms, 45 k-points, spin-polarised): 41 s (bands at 7 k-points) and 1.7 min (bands at 52 k-points) on 16 vCPUs (AMD EPYC).", "PBEsol+U DFPT permittivity and Born charges with their ground state (32 atoms, 45 k-points, further k-points of its own for the field's response, spin-polarised): 23 min on 16 vCPUs (AMD EPYC).", "phono3py and FourPhonon, phonon Boltzmann transport with three-phonon scattering and randomly sampled four-phonon processes, after a fit of force constants to given forces (16 atoms, 540 three-phonon q-points): 5.4 min on 16 vCPUs (AMD EPYC).", "Together these used 33 vCPU-hours."]}}